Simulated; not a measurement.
{"formula": "Sm(SeO3)Cl", "space_group": "Pnma", "property": "point defect", "of": {"defect": "F on O's site", "site": ["O", "4c", 0.2519, 0.25, 0.8145]}, "method": {"name": "r²SCAN supercell at one k-point, searched from several starting structures in PBEsol, corrected for its size, and set against HSE06's band edges", "program": "VASP 6.6.1, with our DFT code for the band edges and the permittivity, and pydefect 0.10.1 for the correction"}, "notes": ["Aligned by the mean electrostatic potential, HSE06's valence-band top lies 0.59 eV below r²SCAN's, and its conduction-band bottom 0.44 eV above r²SCAN's, whose gap is 5.01 eV with the supercell's settings. The 4f electrons of Sm are held in the core, so any band edge, level or trapping that they would bring is left out. Unless it is said below, a deep level stays put while those edges move, so its depth changes by that edge's shift.", "The remaining notes are on the crystal's structure and ground state.", "Sm is calculated as trivalent, with its 4f electrons held in the core, so their moment and levels are left out. Its PAW file is pslibrary's, regenerated with an added f projector that was set by agreement with VASP.", "Sm's empty 4f level may really lie below the conduction band, and narrow the gap.", "The gap in r²SCAN is usually too narrow, unless a real 4f level lies inside it."], "caution": "Some of these results are doubtful; see the notes after them.", "values": {"host_band_gap_eV": 6.04, "stable_charges": [1, 0, -1], "further_charges_may_be_stable": true, "transition_levels": [{"charges": "+1/0", "above_valence_band_eV": 2.77, "below_conduction_band_eV": 3.27}, {"charges": "0/-1", "above_valence_band_eV": 3.34, "below_conduction_band_eV": 2.7}], "formation_energy_with_fermi_level_at_valence_band_top_eV": {"+1": -1.06, "0": 1.71, "-1": 5.05}, "formation_energy_with_fermi_level_in_mid_gap_eV": 1.71, "growth_for_these_energies": {"chemical_potentials_from_elements_at_0_K_eV": {"F": -3.43, "O": -1.45}, "in_equilibrium_with": ["elemental Se", "solid SmF₃ from the Materials Project", "solid Sm₃O₂(SeO₃)₂Cl from OQMD", "solid Sm₂O(SeO₃)₂ from OQMD"]}, "unpaired_electrons": {"+1": 0, "0": 1, "-1": 0}, "capture_of_a_carrier": {"charge_before": 1, "captures": "electron", "zero_phonon_line_eV": 3.27, "relaxation_energy_eV": 1.92, "mean_phonon_energy_meV": 55, "huang_rhys_factor": 35.1, "classical_barrier_to_nonradiative_capture_eV": 0.24, "emission_peak_if_radiative_eV": 1.35, "emission_width_at_300_K_eV": 0.86}}, "structure": {"cell": {"a": 7.38, "b": 7.104, "c": 8.974}, "sites": [["Sm", "4c", 0.1087, 0.25, 0.0382], ["Se", "4c", 0.213, 0.25, 0.6308], ["Cl", "4c", 0.4438, 0.25, 0.1823], ["O", "4c", 0.2519, 0.25, 0.8145], ["O", "8d", 0.143, 0.5754, 0.0688]], "relaxed_in": "r²SCAN", "starting_structure": "a calculated one from the Materials Project"}, "ground_state": {"method": "r²SCAN", "program": "our DFT code", "energy_above_hull_meV_per_atom": 0, "magnetic_order_without_4f_moments": "none"}, "notes_on_the_results": {"notes": ["Charges from +1 to −3 were calculated, in a supercell of 48 atoms whose images lie 10.2 Å apart. There, at one mean-value k-point, away from Γ, VASP relaxed 20 defect structures with PBEsol, and then, with r²SCAN, the best at each charge that the defect held. A relaxation stops, often at its first step in the second functional, once it is predicted to gain under 4 meV more in the first or 8 meV in the second, and that gain is counted. One that runs out of steps may have up to 50 meV left. The size correction (after Kumagai and Oba) uses a static permittivity of 7.7 to 9.0 by axis. Of two sites it is on the one that is lowest at a charge of +1, by 0.06 eV in PBEsol. Its other charges were started only there, and on another site its levels may differ.", "At a charge of +1, it has 1 Se at 1.96 Å and 1 Sm at 2.36 Å, where O had 1 Se at 1.67 Å and 1 Sm at 2.27 Å. At a charge of 0, with one unpaired electron and 60% of the atoms' spin on one Se, it has 1 Sm at 2.12 Å and 1 Se at 2.55 Å, where O had 1 Se at 1.67 Å and 1 Sm at 2.27 Å, and lies 0.5 Å off the site. At a charge of −1, it has 2 Sm at 2.28 to 2.40 Å and 2 O at 2.51 to 2.65 Å, where O had 1 Se at 1.67 Å and 1 Sm at 2.27 Å (of which 1 Se is now 2.83 Å away), and lies 2.1 Å off the site, and one O atom has moved 0.9 Å away from the defect's site. At a charge of −3, it has 1 Sm at 2.13 Å, where O had 1 Se at 1.67 Å and 1 Sm at 2.27 Å (of which 1 Se is now 3.20 Å away), and lies 1.7 Å off the site, and one Se atom has moved 1.3 Å off its site.", "By these energies the crystal can't form from Cl₂ and O₂ at 1000 K and 1 bar (−1.20 eV for Cl and −1.10 eV for O), so the growth that needs the least of those gases is taken, whether or not it is the best. The competing phases have Sm only as trivalent, so a real phase with another valence could raise the defect's least cost.", "At a charge of +1 the defect can capture an electron from the conduction-band bottom, which frees 3.27 eV. The atoms then move, by 4.2 amu^½ Å in mass-weighted distance, and give 1.92 eV to phonons, so the emission peaks at 1.35 eV. Of that relaxation, 0.37 eV is the correction for the cell's size, mostly for the ions' polarisation beyond it. The motion and its forces are only those within the cell. By the forces that set off that motion, the phonons' mean energy is 55 meV, and so the Huang–Rhys factor is 35. That makes the band 0.76 eV wide at half its height in the cold, and 0.86 eV at 300 K. The two states' parabolas cross 0.24 eV up, which is the classical barrier to capture without light. Any error in HSE06's gap passes into these energies. Stiff modes rule the phonons' mean energy, so the Huang–Rhys factor is a lower bound. The electron is taken from its band's edge, though by this method it first traps itself in this crystal, by 1.70 eV, which would lower the zero-phonon line by as much. In our tests in GaN, this method's emission peaks were 0.15 to 0.9 eV too low.", "At a charge of −3, but for the move of the conduction-band bottom to HSE06's, electrons are bound hardly more deeply than in the perfect crystal, if at all, and may lie on the host. So that charge isn't counted. Whether a charge more negative than −1 is stable isn't known, since that turns on an energy that this method can't give.", "These numbers aren't settled, and are only for information. With the Fermi level at the valence-band top, the formation energy came out at 9.95 eV at a charge of −2 and 14.36 eV at −3. Counted from the valence-band top, the runs put the level (−1/−3) at 4.65 eV.", "With the Fermi level less than 1.06 eV above the valence-band top, or less than 0.99 eV below the conduction-band bottom, its energy is below zero, so it would form until it had pushed the Fermi level back. The supercell's shape and volume were held, and the strain around this F reaches its images, so the formation energies may be too high or too low.", "At a charge of −1 it has moved so far that it is really an interstitial beside a vacancy. Only the nearest neighbours are listed, so longer bonds may be left out. HSE06 often makes so wide a gap too narrow, by a few tenths of an eV or, in the widest, by over 2 eV, so levels may lie further from one edge or both than is given, and one just inside the true gap may be missed. The edges' error also passes into the formation energies of charged states, and of those with a shallow or localised carrier."], "on_the_method": {"known_error": "Twenty donors' levels were 0.15 eV from measured ones on average, but the seven deeper than 0.1 eV were 0.4 off and the worst 1.4; formation energies were 0.5 eV off for Schottky and Frenkel pairs, nearly all in halides, and a like calculation of neutral oxygen vacancies was 0.8 eV off."}}, "run_times": {"this_property": ["Our DFT code, r²SCAN single point (24 atoms, 24 k-points): 25 s on 4 vCPUs (Intel Xeon).", "Our DFT code, HSE06 single point with band energies (24 atoms, 3×3×3 k-mesh, bands at 3 k-points): 4.9 min on 16 vCPUs (Intel Xeon).", "Our DFT code, r²SCAN single point with band energies (24 atoms, 54 k-points, bands at 4 k-points): 47 s on 4 vCPUs (Intel Xeon).", "Our DFT code, r²SCAN DFPT Γ-point phonons, permittivity and Born charges with their ground state (24 atoms, 24 k-points, 32-point k-mesh for the field's response in a reduced basis): 9.6 min on 16 vCPUs (AMD EPYC).", "pydefect, finite-size charge corrections, 22 runs: 2 to 4 s each on 4 vCPUs (AMD EPYC), summing to 58 s.", "Its runs, timed or not, include those on the perfect crystal, and any on an element, but not those behind its hull of competing phases."]}}